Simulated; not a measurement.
{"formula": "Ca12Al14O33", "space_group": "I-4", "property": "the optical frequencies, with the atoms that move in each", "method": {"name": "lattice dynamics at Γ, starting from the crystal as relaxed in PBE0", "program": "our DFT code", "run_in": "PBE0", "as_run": ["Our DFT code calculated the vibrations at Γ by perturbation theory in PBE0, for the relaxed crystal. The force constants come from a coarser k-mesh than usual, and are corrected by the change that r²SCAN shows between the two."], "in_general": "The harmonic frequencies at the zone centre of the primitive cell are calculated in the ground state's own method and magnetic order, for a metal or an insulator. They leave out the longitudinal shift, anharmonicity and the rest of the zone, so they can't show that a crystal is stable. Against 15 or more crystals' measurements, r²SCAN's and HSE06's highest frequency was typically 2 or 3% off, more if soft. Our DFT code gives the force constants, or VASP the forces on displaced atoms, from which our own scripts take them. The scripts impose the crystal's symmetry and the acoustic sum rule, and find the modes.", "caveats": ["The real crystal has an extra oxide ion in a sixth of its cages, at random. This is an ordered model of it."]}, "notes": ["Our DFT code calculated the vibrations at Γ by perturbation theory in PBE0, for the relaxed crystal. The force constants come from a coarser k-mesh than usual, and are corrected by the change that r²SCAN shows between the two."], "values": {"lowest_optical_vibration_at_Γ_in_cm⁻¹": 40, "highest_vibration_at_Γ_without_the_longitudinal_shift_in_cm⁻¹": 933}, "structure": {"cell": {"a": 12.007, "c": 11.907}, "sites": [["Ca", "4e", 0, 0, 0.3223], ["Ca", "4f", 0, 0.5, 0.5142], ["Ca", "8g", 0.1115, 0.2468, 0.123], ["Ca", "8g", 0.1353, 0.7539, 0.6233], ["Al", "2a", 0, 0, 0], ["Al", "2c", 0, 0.5, 0.25], ["Al", "8g", 0.0166, 0.7693, 0.8568], ["Al", "8g", 0.0181, 0.7303, 0.3927], ["Al", "8g", 0.1259, 0.2504, 0.6256], ["O", "2b", 0, 0, 0.5], ["O", "8g", 0.0353, 0.1924, 0.7233], ["O", "8g", 0.0371, 0.308, 0.5251], ["O", "8g", 0.0577, 0.5972, 0.341], ["O", "8g", 0.0594, 0.8933, 0.9207], ["O", "8g", 0.0671, 0.3177, 0.9364], ["O", "8g", 0.0692, 0.1942, 0.3073], ["O", "8g", 0.1474, 0.7116, 0.8164], ["O", "8g", 0.1534, 0.7796, 0.4271]], "relaxed_in": "PBE0", "starting_structure": "a calculated one from the Alexandria database"}, "notes_on_the_results": {"notes": ["Optical vibrations at Γ in cm⁻¹, each with the element that has the largest share of its kinetic energy: 40 (×2, 77% O), 73 (72% Ca), 79 (×2, 74% O), 106 (47% O), 125 (×2, 52% O), 135 (57% O), 137 (×2, 53% Ca), 143 (55% Ca), 145 (68% Ca), 154 (×2, 44% Ca), 156 (58% Ca), 157 (48% Ca), 158 (×2, 53% Ca), 161 (50% Ca), 162 (49% O), 168 (×2, 77% Ca), 170 (68% Ca), 176 (49% Ca), 177 (×2, 46% Ca), 179 (58% Ca), 181 (44% O), 184 (×2, 55% Ca), 185 (58% Ca), 185 (77% Ca), 190 (48% O), 193 (×2, 52% Ca), 204 (×2, 68% Ca), 209 (54% O), 210 (54% O), 214 (×2, 47% O), 219 (47% Ca), 225 (×2, 53% O), 233 (48% O), 238 (×2, 48% O), 238 (50% O), 240 (69% O), 248 (69% O), 248 (53% Ca), 251 (×2, 54% Ca), 252 (41% Ca), 260 (×2, 58% O), 261 (68% Ca), 261 (48% Ca), 265 (×2, 60% Ca), 268 (57% O), 272 (63% O), 273 (×2, 57% O), 275 (60% O), 277 (64% O), 280 (×2, 59% O), 283 (44% O), 292 (×2, 57% O), 294 (58% O), 299 (68% O), 305 (71% O), 308 (×2, 63% O), 312 (77% O), 315 (81% O), 318 (×2, 70% O), 325 (81% O), 336 (85% O), 339 (×2, 54% O), 346 (70% O), 347 (49% O), 349 (×2, 49% O), 352 (49% O), 360 (×2, 56% O), 364 (69% O), 382 (69% O), 385 (×2, 74% O), 392 (78% O), 393 (80% O), 404 (×2, 62% O), 407 (80% O), 412 (×2, 78% O), 413 (76% O), 413 (64% O), 421 (74% O), 422 (×2, 75% O), 424 (77% O), 435 (77% O), 442 (×2, 78% O), 442 (73% O), 443 (79% O), 453 (62% O), 460 (×2, 60% O), 509 (×2, 57% O), 517 (62% O), 522 (69% O), 523 (62% O), 545 (61% O), 565 (67% O), 576 (×2, 59% O), 579 (61% O), 581 (55% Al), 590 (×2, 52% Al), 599 (57% O), 608 (×2, 64% Al), 611 (54% Al), 622 (×2, 68% Al), 623 (51% Al), 632 (66% Al), 636 (71% Al), 645 (56% Al), 654 (×2, 63% Al), 775 (71% O), 783 (×2, 58% O), 785 (59% O), 815 (75% O), 815 (×2, 71% O), 818 (62% O), 821 (74% O), 823 (×2, 67% O), 833 (×2, 74% O), 841 (74% O), 849 (72% O), 851 (72% O), 852 (×2, 72% O), 858 (55% O), 879 (79% O), 888 (83% O), 888 (×2, 76% O), 890 (86% O), 895 (86% O), 899 (×2, 82% O), 919 (81% O), 920 (76% O), 929 (×2, 75% O), 933 (74% O). In a polar crystal these are the transverse frequencies.", "Each element's frequency in cm⁻¹, if one of its atoms moved in every primitive cell, all in step, with the other atoms held, as a root mean square over sites and directions: Ca 233, Al 549 and O 525. The root mean square of all the frequencies at Γ, with the three acoustic ones as zero, is 486 cm⁻¹."]}, "run_times": {"this_calculation": ["Our DFT code, PBE0 DFPT Γ-point phonons with their ground state (59 atoms, 4 k-points): 2.5 h on 32 vCPUs (Intel Xeon).", "Our DFT code, r²SCAN DFPT Γ-point phonons with their ground state, 2 runs (59 atoms): 3.1 min (4 k-points) and 4.7 min (3×3×3 k-mesh) on 16 vCPUs.", "Together these used 83 vCPU-hours."]}}